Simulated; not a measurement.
{"formula": "Rb2CdThS4", "space_group": "P2/m", "property": "orbital make-up of the electronic states", "method": {"name": "r²SCAN+rVV10, with Löwdin's projections of the states", "program": "our DFT code", "known_error": "In our tests on 61 crystals, our DFT code and VASP agreed within 0.05 eV on a centre and 1 point on a share nine times in ten, but another choice of orbitals often changes a share by 10 to 60% of itself, and typically moves a centre by 0.1 eV, or by 0.3 for an early metal's d and 0.7 for a metal's p."}, "notes": ["Our DFT code projects the states on free atoms' orbitals, made orthogonal by Löwdin's method, and our own script averages over energy, so counts and shares are approximate.", "A shell's centre is the mean energy of the middle 80% of its filled states, over all its element's atoms, and its marks are the means around their 10% and 90% points. Its count includes its share of the bonds, so a formally empty shell has one too.", "In our tests against measurement (in arXiv:1505.05245 and arXiv:2007.11150), r²SCAN put the d states of Zn and Cd 1.6 to 3.2 eV too high.", "Energies are from the valence-band top, and states are counted down to −12 eV, or −17 for Rb 4p, Cd 4d, Th 6d and S 3p. A shell may have gaps between its marks, so its centre is a mean and needn't be a level. Weight in a distant band can pull a mark far out, and the centre too.", "The shares of the highest filled and the lowest empty state are means over any states that are degenerate with them. Those within 0.3 eV can differ, since a flatter band nearby can outweigh that state.", "In reality the 5f states of Th are much changed by spin–orbit coupling and by correlation, which are left out, so their figures are only a rough guide.", "The rest of the states lies in shells that aren't named, such as most elements' outer s, or in no orbital, as between the atoms. Most metals' empty p shells aren't projected on, so their neighbours' counts and shares take in part of that weight.", "The d shell of Th is wide enough to take in part of the neighbours' states, so its weight in the filled states can be too high.", "The f shell of Th is empty in the free atom, so its count is mixed in from other states, and its weight in the filled states depends much on the projection.", "r²SCAN puts the empty f levels of Th too low, so their share of the lowest empty states can be too high.", "These states are calculated without spin–orbit coupling, which would split Rb 4p, Th 5f and Th 6d.", "The remaining notes are on the crystal's structure and ground state.", "The gap in r²SCAN+rVV10 is typically 20 to 30% too narrow, by our tests."], "structure": {"cell": {"a": 6.969, "b": 4.147, "c": 8.062, "beta": 108.39}, "sites": [["Rb", "1a", 0, 0, 0], ["Rb", "1e", 0.5, 0.5, 0], ["Cd", "1f", 0, 0.5, 0.5], ["Th", "1g", 0.5, 0, 0.5], ["S", "2m", 0.2286, 0, 0.6901], ["S", "2n", 0.2736, 0.5, 0.2964]], "relaxed_in": "r²SCAN+rVV10", "starting_structure": "a calculated one from the Alexandria database"}, "values": {"filled_shells": {"Rb 4p": {"electrons_per_atom": 6.0, "centre_eV": -10.36, "lower_mark_eV": -11.0, "upper_mark_eV": -10.1}, "Cd 4d": {"electrons_per_atom": 10.0, "centre_eV": -7.39, "lower_mark_eV": -7.5, "upper_mark_eV": -7.3}, "Th 6d": {"electrons_per_atom": 2.2, "centre_eV": null, "lower_mark_eV": null, "upper_mark_eV": -1.3}, "Th 5f": {"electrons_per_atom": 0.7, "centre_eV": -1.2, "lower_mark_eV": -4.7, "upper_mark_eV": -0.5}, "S 3p": {"electrons_per_atom": 4.9, "centre_eV": -1.55, "lower_mark_eV": -3.0, "upper_mark_eV": -0.4}}, "shares_within_0.3_eV_of_the_valence_band_top_percent": {"S 3p": 89, "Cd 4d": 3, "Th 5f": 3, "Th 6d": 3, "the rest": 3}, "shares_within_0.3_eV_of_the_conduction_band_bottom_percent": {"Th 6d": 64, "S 3p": 8, "Th 5f": 4, "the rest": 24}, "shares_of_the_highest_filled_state_percent": {"S 3p": 91, "Th 5f": 4, "Cd 4d": 4, "the rest": 1}, "shares_of_the_lowest_empty_state_percent": {"Th 6d": 64, "S 3p": 6, "the rest": 30}}, "ground_state": {"method": "r²SCAN+rVV10", "program": "our DFT code", "energy_above_hull_meV_per_atom": 38, "magnetic_order": "none"}, "notes_on_the_results": {"notes": ["Part of Th 6d lies far down, among the s bands, which pull its lower mark down to −11.6 eV, and can pull its centre too, which comes out at −3.63 eV, so neither is given as a value.", "The highest energy at which Rb 4p holds most of the states is −9.79 eV, and the next band begins 2.20 eV above that."]}, "run_times": {"this_property": ["Our DFT code, r²SCAN+rVV10 single point with density of states (8 atoms, 96 k-points, 1,008-point k-mesh for the density of states): 82 s on 16 vCPUs (Intel Xeon)."]}}